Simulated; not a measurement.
{"defect": "H in place of O", "place": "1.0 Å from the electrode's outer plane at interface 1", "stack": "amorphous Al₂O₃ between Mo(110) electrodes with 6.2 more O per nm²", "series": ["H in place of O, in a stack of amorphous Al₂O₃ between Mo(110) electrodes with 6.2 more O per nm², by its depth", "Impurities in place of O at interface 1, in a stack of amorphous Al₂O₃ between Mo(110) electrodes with 6.2 more O per nm², by the element", "H in place of O at the interface, for amorphous Al₂O₃ between electrodes, by the electrode"], "model": "The clean cell has 259 atoms and an area of 112 Å², with sides of 10.3 and 10.9 Å. It repeats the electrode and the oxide with no vacuum, so it's a shorted capacitor with two interfaces, whose outer planes of metal are 19.3 Å apart. The electrode is 5 atomic planes of bcc Mo(110). It has r²SCAN's lattice. The oxide has 7 O atoms beyond its formula for each interface. So thin a glass lies partly in layers along the electrodes. The learned potential PET-MAD melted the oxide and cooled it over 19 ps to its bulk's density, with springs that kept the electrode whole and the layers from mixing. r²SCAN took one of 3 such stacks, in which less space charge was frozen than in the lowest, tried 14 local disturbances on it (none of the last round lowered it by over 0.06 eV), and relaxed its atoms and period. It is one model, and a real interface has many structures. A barrier comes from a straight line through the oxide's inner potentials, extended towards the metal, though in a glass they can bend. ", "method": "Plane-wave PAW DFT, with waves that fade out about a cutoff of 510 eV and end at 561, a shifted 2×2×1 k-mesh and 0.2 eV of Gaussian smearing, extrapolated to none. The meta-GGA r²SCAN relaxed all the atoms. The screened hybrid HSE06, the meta-GGA LAK and the GGA PBEsol are single points on its structures. Each functional's last run had a search for lower electronic states, and a free spin unless a note says otherwise. A hybrid gives the oxide the widest gap of these, and is the least suited to the metal. The learned potential PET-MAD relaxed 14 starts at this site. r²SCAN relaxed 3 of the resulting forms. Before r²SCAN's lowest form was chosen, another learned potential relaxed 64 distortions of the best so far, and r²SCAN relaxed 2 of the new forms that it gave. The lattice is the clean stack's. Every formation energy includes r²SCAN's step to a 4×4×1 mesh, which is −0.00 eV. The oxide's band edges are its bulk's in the same functional, lined up by the potential at its inner atoms. A glass's lie in the tails of its bands. The cell is neutral, so any charge on the defect comes from the electrodes, whose Fermi level sets it. Every value is for this cell's 8.9 × 10¹³ defects per cm², with no correction to a lone defect. Inside the oxide that density favours smaller charges, lowers a positive defect's levels and raises a negative one's. No value has vibrations or temperature.", "known_errors": "Against 10 measured barriers for electrons, in stacks with stoichiometric interfaces, HSE06 was 1.34 eV off on average (42% of their size), mostly too low. That failed our check, as it did no better between like cases than predicting no change. Against 8 measured barriers for electrons, in stacks with oxidised interfaces, HSE06 was 0.80 eV off on average (25% of their size), mostly too low. That failed our check, as it did no better between like cases than predicting no change. A defect's shift of the barrier had the measured sign in 9 of 9 cases in HSE06, as a median over sites, though 7 of those medians were under 0.1 eV. No formation energy or size of a shift was checked. Where this model's barriers differ from a real gate's, a defect inside the oxide can take another charge there, and its energy differs by about its charge times that. In r²SCAN, doubling the cell's area (at one k-point) lowered the formation energies of charged defects inside the oxide by 0.07 to 0.21 eV in HfO₂ (four cases, averaging 3.5% of their mean size) and by 0.4 to 0.5 eV in SiO₂ (three, 23%). It moved two in amorphous Al₂O₃ by −0.1 and +0.7 eV, the second of which had rebuilt the small cell's glass, and two at an interface by up to 0.06 eV. A harder search, from other random starts, agreed within 0.02 eV in 22 of 23 sampled cases, and lowered one O vacancy in a glass by 1.4 eV (23%). Both used only PET-MAD. Further starts from another learned potential lowered 5 of 50 cases by over 0.1 eV, by a median of 0.4 eV (19%) and up to 4.8, and the method says whether this case had those. No search annealed, so a lower form can still be missed, above all in a glass.", "conventions": "A formation energy exchanges atoms with H₂ molecules and O₂ molecules. Edges and peaks count from the Fermi level, and the near atoms' places from the defect, with z rising through the oxide from interface 1 to 2. The barrier runs from the Fermi level to the oxide's conduction edge. The bands' shift fades towards a far electrode because the two are shorted. The barrier's shift follows that of the bands back to the nearer interface, and a positive one raises the electrode's effective work function. A peak is one in the density of Kohn–Sham states on the oxide's atoms near the defect, between −5 and +2.8 eV, and isn't a charge transition level. An orbital of both spins that lay wholly on those atoms would count as two states.", "the_site_in_the_clean_stack_in_r²SCAN": [{"atom": "O150", "bonds_angstrom": ["Al 2.05", "Mo 2.06", "Mo 2.09", "Mo 2.23"], "bader_charge": -1.29}], "formation_energy_eV": {"HSE06": 3.08, "LAK": 3.34, "r²SCAN": 3.39, "PBEsol": 3.24}, "electron_barrier_of_the_clean_interface_eV": {"HSE06": 1.79, "LAK": 1.5, "r²SCAN": 1.46, "PBEsol": 1.01}, "shift_of_that_barrier_eV": {"HSE06": -0.04, "LAK": -0.04, "r²SCAN": -0.03, "PBEsol": -0.02}, "agreement_of_the_functionals": {"formation_energy": "the same sign in all, with a spread of 0.31 eV, or 10% of its mean size", "shift_of_the_barrier": "within 0.02 eV of zero in some, with a spread of 0.02 eV"}, "relaxed_structure": {"r²SCAN": {"bonds_angstrom": {"H260": {"Mo71": 1.89, "Mo70": 1.97, "Mo75": 2.13}}, "broken_bonds_angstrom": {"Mo71–O247": 2.66, "Mo80–O165": 3.03}, "largest_move_of_a_host_atom_angstrom": {"within 5 Å": 0.28, "beyond": 0.27}, "near_atoms_angstrom": {"H260": [0.0, 0.0, 0.0], "Mo71": [-1.07, 1.08, -1.13], "Mo70": [1.61, 0.43, -1.06], "Mo75": [-0.84, -1.59, -1.15], "Al113": [0.6, 2.05, 1.44], "O250": [0.23, -2.56, 0.35], "O252": [2.61, -0.85, 0.29], "O227": [-1.06, 1.53, 2.06], "O251": [2.12, 1.96, 0.34], "O109": [-0.99, -1.25, 2.57], "O214": [1.2, 0.89, 2.72], "Mo74": [1.83, -2.37, -1.04], "Al161": [0.23, -2.48, 2.11], "Mo58": [0.36, -0.66, -3.26], "Al222": [-0.42, 0.28, 3.38], "O215": [-3.47, -0.4, 1.01], "Mo67": [1.34, 3.18, -1.14]}}}, "other_minima_without_the_electronic_search": {"r²SCAN": [{"eV_higher": 0.18, "bonded_to": "three Mo"}, {"eV_higher": 1.42, "bonded_to": "one O"}]}, "electrons": {"HSE06": {"oxide_edges_nearest_the_defect_in_the_clean_stack_eV": {"valence": -3.65, "conduction": 1.79}, "those_edges_as_the_layer_of_defects_shifts_them_eV": {"valence": -3.65, "conduction": 1.79}, "peaks_that_it_adds_in_that_gap": "none found", "bader_electrons_gained_by_the_electrode": 0.67, "bader_charges": {"H260": -0.48, "Mo71": 0.18, "Mo70": 0.61, "Mo75": 0.37}, "their_changes_from_the_clean_stack": {"Mo71": -0.26, "Mo70": -0.19, "Mo75": -0.15}, "spin_on_the_near_atoms_muB": 0.0, "shift_of_the_oxide's_bands_eV_by_distance_from_that_interface": {"4 Å": 0.0, "7 Å": -0.03, "10 Å": -0.01, "13 Å": 0.0, "16 Å": 0.01}}, "LAK": {"oxide_edges_nearest_the_defect_in_the_clean_stack_eV": {"valence": -2.98, "conduction": 1.5}, "those_edges_as_the_layer_of_defects_shifts_them_eV": {"valence": -2.98, "conduction": 1.5}, "peaks_that_it_adds_in_that_gap": "none found", "bader_electrons_gained_by_the_electrode": 0.62, "bader_charges": {"H260": -0.54, "Mo71": 0.19, "Mo70": 0.63, "Mo75": 0.38}, "their_changes_from_the_clean_stack": {"Mo71": -0.24, "Mo70": -0.18, "Mo75": -0.12}, "spin_on_the_near_atoms_muB": 0.0, "shift_of_the_oxide's_bands_eV_by_distance_from_that_interface": {"4 Å": -0.01, "7 Å": -0.03, "10 Å": -0.02, "13 Å": -0.01, "16 Å": 0.0}}, "r²SCAN": {"oxide_edges_nearest_the_defect_in_the_clean_stack_eV": {"valence": -2.92, "conduction": 1.46}, "those_edges_as_the_layer_of_defects_shifts_them_eV": {"valence": -2.91, "conduction": 1.46}, "peaks_that_it_adds_in_that_gap": "none found", "bader_electrons_gained_by_the_electrode": 0.63, "bader_charges": {"H260": -0.49, "Mo71": 0.18, "Mo70": 0.62, "Mo75": 0.37}, "their_changes_from_the_clean_stack": {"Mo71": -0.25, "Mo70": -0.18, "Mo75": -0.14}, "spin_on_the_near_atoms_muB": 0.0, "shift_of_the_oxide's_bands_eV_by_distance_from_that_interface": {"4 Å": 0.0, "7 Å": -0.02, "10 Å": -0.01, "13 Å": 0.0, "16 Å": 0.01}}, "PBEsol": {"oxide_edges_nearest_the_defect_in_the_clean_stack_eV": {"valence": -2.6, "conduction": 1.01}, "those_edges_as_the_layer_of_defects_shifts_them_eV": {"valence": -2.59, "conduction": 1.02}, "peaks_that_it_adds_in_that_gap": "none found", "bader_electrons_gained_by_the_electrode": 0.62, "bader_charges": {"H260": -0.43, "Mo71": 0.17, "Mo70": 0.59, "Mo75": 0.35}, "their_changes_from_the_clean_stack": {"Mo71": -0.25, "Mo70": -0.18, "Mo75": -0.15}, "spin_on_the_near_atoms_muB": 0.0, "shift_of_the_oxide's_bands_eV_by_distance_from_that_interface": {"4 Å": 0.01, "7 Å": -0.02, "10 Å": -0.01, "13 Å": 0.0, "16 Å": 0.01}}}, "run_times": ["search of the defect's forms with the learned potential PET-MAD (259 atoms): 244 s on 16 vCPUs (AMD EPYC).", "relaxation with r²SCAN, 7 runs (259 atoms): 69 to 551 s each on 16 vCPUs (AMD EPYC, Intel Xeon).", "single point with r²SCAN, 4 runs (259 atoms): 315 to 1,460 s each on 16 vCPUs (AMD EPYC).", "relaxations with a learned potential, and not DFT (259 atoms): 13 s on one shared H100.", "single point with HSE06, 2 runs (259 atoms): 155 to 191 s each on one H200.", "single point with LAK, 2 runs (259 atoms): 894 to 2,198 s each on 16 vCPUs (AMD EPYC).", "single point with PBEsol, 2 runs (259 atoms): 379 to 950 s each on 16 vCPUs (AMD EPYC)."]}